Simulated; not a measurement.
{"formula": "C2H3CdCl2N3S", "space_group": "P2_1/c", "property": "band gap", "method": {"name": "HSE06, without phonons or spin–orbit coupling, but for the values that name the coupling", "program": "dft", "known_error": "In our tests on crystals other than halides to which it gave 4 to 6 eV, HSE06 missed 14 measured band gaps by 0.4 eV on average, nearly always too narrow, and 28 edges of absorption by as much, either way."}, "structure": {"cell": {"a": 7.577, "b": 7.208, "c": 13.943, "beta": 116.01}, "sites": [["Cd", "4e", 0.0088, 0.1692, 0.2462], ["C", "4e", 0.253, 0.5747, 0.5129], ["C", "4e", 0.3176, 0.2435, 0.9953], ["N", "4e", 0.1506, 0.5101, 0.4149], ["N", "4e", 0.1885, 0.1729, 0.907], ["N", "4e", 0.2464, 0.7491, 0.0412], ["H", "4e", 0.1328, 0.6701, 0.9901], ["H", "4e", 0.295, 0.7192, 0.1195], ["H", "4e", 0.3637, 0.1132, 0.5032], ["S", "4e", 0.4063, 0.0906, 0.1003], ["Cl", "4e", 0.1419, 0.0675, 0.6644], ["Cl", "4e", 0.2811, 0.5887, 0.7919]], "relaxed_in": "r²SCAN+rVV10", "starting_structure": "a measured one from the Crystallography Open Database"}, "values": {"band_gap_eV": 4.92, "gap_type": "direct", "valence_top_at": "Γ", "conduction_bottom_at": "Γ", "least_direct_gap_eV": 4.92, "band_gap_with_spin_orbit_eV": 4.92}, "ground_state": {"method": "r²SCAN+rVV10", "program": "dft", "energy_above_hull_meV_per_atom": 185, "band_gap_eV": 4.01, "magnetic_order": "none"}, "notes_on_the_results": {"notes": ["Spin–orbit coupling doesn't change the gap in r²SCAN on this structure, and so is taken not to change HSE06's."]}, "run_times": {"this_property": ["HSE06 single point with band energies (48 atoms, 8 k-points, bands at 4 k-points): 47 s on 16 vCPUs (AMD EPYC).", "r²SCAN single point, 2 runs (48 atoms): 10 s (18 k-points) and 13 s (60 k-points) on 16 vCPUs (AMD EPYC).", "r²SCAN single point with band energies, 2 runs (48 atoms, 18 k-points): 9 s (bands at 6 k-points) and 26 s (bands at 66 k-points) on 16 vCPUs (AMD EPYC).", "r²SCAN+SOC single point with band energies (48 atoms, 18 k-points, with a search for the band edges over many further k-points): 38 s on 16 vCPUs (AMD EPYC).", "Together these used 38 vCPU-minutes.", "Of these, the runs added for a study of the band edges with spin–orbit coupling (methods run: r²SCAN, r²SCAN+SOC) used 26 vCPU-minutes.", "A calculation may also rest on runs that weren't added for it."]}}